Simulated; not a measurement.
{"formula": "Na5AuCl4", "space_group": "I4/mmm", "property": "spin–orbit splittings at the band edges", "method": {"name": "r²SCAN with spin–orbit coupling", "program": "dft", "known_error": "In our tests on 11 semiconductors with no atom heavier than tellurium, r²SCAN's split-off energies were typically 5% under the measured ones (in Carrier and Wei, arXiv:cond-mat/0403409), while its gaps are usually too narrow, and its spin splittings have had only one test against measurement (Sakano et al., arXiv:1205.3005)."}, "notes": ["The bands, and so the gap, were made self-consistent with spin–orbit coupling, with no atom moved.", "The crystal has an inversion, which with time reversal keeps every level twofold, so no band's spins are split.", "Coordinates of k are in the reciprocal axes of the conventional cell.", "The remaining notes are on the crystal's structure and ground state.", "In our tests on compounds of Rh, Ir, Pd, Pt or Au with oxygen or a halogen, the gap in r²SCAN+rVV10 was typically 30 to 50% narrower than HSE06's, which may itself be too wide."], "structure": {"cell": {"a": 3.988, "c": 28.305}, "sites": [["Na", "2a", 0, 0, 0], ["Na", "4e", 0, 0, 0.2005], ["Na", "4e", 0, 0, 0.3956], ["Au", "2b", 0, 0, 0.5], ["Cl", "4e", 0, 0, 0.102], ["Cl", "4e", 0, 0, 0.2986]], "relaxed_in": "r²SCAN+rVV10", "starting_structure": "a guess, made by putting other elements into a known structure and scaling its cell"}, "values": {"r²SCAN_gap_without_the_coupling_eV": 2.34, "r²SCAN_gap_with_the_coupling_eV": 2.24, "valence_top_at": "near k = (0.5, 0.5, 0.42)", "conduction_bottom_at": "near k = (0.5, 0, 0)", "valence_spin_splitting_meV": 0, "valence_spin_splitting_coefficient_α_eV_Å": 0, "conduction_spin_splitting_meV": 0, "conduction_spin_splitting_coefficient_α_eV_Å": 0}, "ground_state": {"method": "r²SCAN+rVV10", "program": "dft", "energy_above_hull_meV_per_atom": 74, "magnetic_order": "none"}, "notes_on_the_results": {"notes": ["Without the coupling, neither edge is a threefold level that lies clear of the other bands, so no split-off energy is given."]}, "run_times": {"this_property": ["r²SCAN single point, 2 runs (10 atoms): 5 s (49 k-points) and 9 s (200 k-points) on 4 vCPUs (Intel Xeon).", "r²SCAN single point with band energies, 2 runs (10 atoms, 49 k-points): 8 s (bands at 20 k-points) and 9 s (bands at 44 k-points) on 4 vCPUs (Intel Xeon).", "r²SCAN+SOC single point with band energies (10 atoms, 49 k-points, with a search for the band edges over many further k-points): 11 s on 16 vCPUs (Intel Xeon).", "Together these used 5.0 vCPU-minutes."]}}